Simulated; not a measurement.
{"formula": "C20H20AgF6N4P", "space_group": "I-4", "property": "effective masses", "method": {"name": "r²SCAN+rVV10 without spin–orbit coupling or phonons, as the bare bands' conductivity masses, averaged over each edge's carriers at 300 K", "program": "The DFT code and BoltzTraP2 26.3.1"}, "notes": ["A carrier's mass is the harmonic mean over directions.", "The distance to the next band is the least at one k-point, among the states within 0.1 eV of the edge.", "A density-of-states mass gives the effective density of states at 300 K, and can lie under the conductivity mass where a band isn't parabolic.", "Values are capped at 50 mₑ. A heavier mass is only rough, and the interpolation's noise can make it far too light.", "The remaining notes are on the crystal's structure and ground state.", "r²SCAN+rVV10 puts Cu's and Ag's filled d levels too high, so such a compound's gap is typically 0.6 to 1.1 eV too narrow, and can close."], "values": {"electron_mass_mₑ": 4.1, "electron_masses_by_direction_mₑ": {"in the ab plane": 7.9, "along c": 2.1}, "electron_density_of_states_mass_mₑ": 3.6, "effective_density_of_conduction_states_at_300_K_per_cm3": 1.7e+20, "conduction_bottom_at": "Γ", "distance_to_the_next_conduction_band_eV": 0.01, "hole_mass_mₑ": "over 50", "hole_masses_by_direction_mₑ": {"in the ab plane": "over 50", "along c": "over 50"}, "hole_density_of_states_mass_mₑ": 24, "effective_density_of_valence_states_at_300_K_per_cm3": 2.9e+21, "valence_top_at": "Γ", "distance_to_the_next_valence_band_eV": 0.72}, "structure": {"cell": {"a": 13.404, "c": 5.838}, "sites": [["Ag", "2a", 0, 0, 0], ["C", "8g", 0.0657, 0.2174, 0.8347], ["C", "8g", 0.0962, 0.2912, 0.6838], ["C", "8g", 0.0957, 0.8533, 0.3711], ["C", "8g", 0.1543, 0.2642, 0.4961], ["C", "8g", 0.1647, 0.8194, 0.5303], ["P", "2c", 0, 0.5, 0.25], ["N", "8g", 0.0893, 0.1208, 0.8076], ["H", "8g", 0.0199, 0.2358, 0.9822], ["H", "8g", 0.0175, 0.8343, 0.3866], ["H", "8g", 0.0738, 0.3678, 0.7121], ["H", "8g", 0.1399, 0.7741, 0.6726], ["H", "8g", 0.1774, 0.3199, 0.3724], ["F", "4f", 0, 0.5, 0.5261], ["F", "8g", 0.0211, 0.6191, 0.2495]], "relaxed_in": "r²SCAN+rVV10", "starting_structure": "a measured one from the Crystallography Open Database"}, "ground_state": {"method": "r²SCAN+rVV10", "program": "dft", "energy_above_hull_meV_per_atom": 207, "magnetic_order": "none"}, "notes_on_the_results": {"notes": ["Holes, whose edge lies at Γ: 870 mₑ in the ab plane and 200 along c, with a harmonic mean of 410. Their density-of-states mass, with all bands and valleys, is 23.8 mₑ. At the edge's own wavevector, the next band lies 0.75 eV lower. Among the states within 0.1 eV of the edge, that vertical distance falls to about 0.72 eV.", "The remaining notes are on the crystal's structure and ground state.", "Its volume ends 6% smaller than in the measured structure from which it began. The calculation leaves out thermal and zero-point expansion."], "on_the_method": {"known_error": "We have no test on crystals of molecules or on bands as narrow as its electrons' and holes', whose masses depend strongly on the functional, and whose real carriers often hop as small polarons."}}, "run_times": {"this_property": ["r²SCAN+rVV10 single point with band energies, 5 runs (52 atoms, 24 k-points): from 8 s (bands at 1 k-point) to 76 s (bands at 320 k-points) on 16 vCPUs, summing to 4.1 min.", "BoltzTraP2, band interpolation and Boltzmann transport (52 atoms, 5 bands, 158 irreducible k-points): 3 s on 4 vCPUs (AMD EPYC).", "Together these used 66 vCPU-minutes."]}}